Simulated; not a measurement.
{"formula": "Tl3DyBi2Se6", "space_group": "C2/m", "property": "relaxed structure and formation energy", "method": {"name": "r²SCAN+rVV10", "program": "Our DFT code, and our DFT code for spin–orbit coupling"}, "notes": ["A learned potential took the relaxation's first steps, and DFT finished it. No distortion of lower symmetry was looked for, except any that an order of spins or orbitals brings, so the crystal may be unstable against one.", "The values with spin–orbit coupling rest on a further run, with no atom moved. All the others leave it out. In our tests on four compounds of Pb, formation energies lay 0.12 eV per atom below measured enthalpies on average without the coupling, and 0.03 below with it.", "The hull is built from a list of measured and predicted phases of these elements, in the same method. Most of those were relaxed by a learned potential and then loosely by DFT, which in a few left the potential's cell as it was.", "A label such as Tl1 counts that element's sites, in the structure's order.", "Our list of phases has no other structure of this formula, so none was compared.", "Dy is calculated as trivalent, with its 4f electrons held in the core, so their moment and levels are left out. Its PAW file is pslibrary's, regenerated with an added f projector that was set by agreement with VASP.", "Its two gaps alone don't show whether spin–orbit coupling has inverted the bands.", "Without spin–orbit coupling, the gap in r²SCAN+rVV10 of a compound of Pb, Bi or Po can be far wider than the real one, as it is in PbTe and Bi₂Te₃.", "With spin–orbit coupling a gap in r²SCAN+rVV10 is usually too narrow, unless the bands are inverted, so it needn't be nearer the real one than the gap without."], "structure": {"cell": {"a": 7.298, "b": 12.644, "c": 7.968, "beta": 107.76}, "sites": [["Tl", "2a", 0, 0, 0], ["Tl", "4g", 0, 0.3325, 0], ["Dy", "2d", 0, 0.5, 0.5], ["Bi", "4h", 0, 0.1664, 0.5], ["Se", "4i", 0.2452, 0, 0.7131], ["Se", "8j", 0.2336, 0.3371, 0.7131]], "relaxed_in": "r²SCAN+rVV10", "before_relaxation": {"source": "a calculated one from the Alexandria database", "space_group": "C2/m", "cell": {"a": 7.404, "b": 12.825, "c": 8.072, "beta": 107.81}, "sites": [["Tl", "2a", 0, 0, 0], ["Tl", "4g", 0, 0.3324, 0], ["Dy", "2d", 0, 0.5, 0.5], ["Bi", "4h", 0, 0.1664, 0.5], ["Se", "4i", 0.2446, 0, 0.7107], ["Se", "8j", 0.2332, 0.3371, 0.711]]}}, "values": {"formation_energy_eV_per_atom": -0.869, "energy_above_hull_meV_per_atom": 3, "band_gap_eV": 0.96, "gap_is_direct": false, "least_direct_gap_eV": 1.38, "density_g_per_cm3": 7.91, "volume_Å3_per_atom": 29.18, "magnetic_order_without_4f_moments": "none", "formation_energy_with_spin_orbit_eV_per_atom": -0.786, "band_gap_with_spin_orbit_eV": 0.54, "least_direct_gap_with_spin_orbit_eV": 0.94, "dimensions_of_bonding": 3, "is_polar": false, "nearest_neighbours_Å": {"Dy–Se": 2.88, "Bi–Se": 2.94, "Tl–Se": 3.24}, "neighbours": {"Tl1": "6 Se (4 at 3.25 and 2 at 3.30 Å) [TlSe₆ octahedron, angles 79 to 101°]", "Tl2": "6 Se (2 at 3.24, 2 at 3.25 and 2 at 3.30 Å) [TlSe₆ octahedron, angles 79 to 100°]", "Dy": "6 Se at 2.88 Å [DySe₆ octahedron]", "Bi": "6 Se (2 at 2.94 and 4 at 2.95 Å) [BiSe₆ octahedron, angles 86 to 93°]", "Se1": "1 Dy at 2.88 Å, 2 Bi at 2.94 Å and 3 Tl (2 at 3.25 and 1 at 3.30 Å)", "Se2": "1 Dy at 2.88 Å, 2 Bi at 2.95 Å and 3 Tl (1 at 3.24, 1 at 3.25 and 1 at 3.30 Å)"}, "lowest_mixture_of_other_formulas": [{"formula": "TlBiSe2", "space_group": "R-3m", "share_of_atoms": 0.667, "formation_energy_eV_per_atom": -0.505, "structure_is_from": "the Materials Project"}, {"formula": "TlDySe2", "space_group": "R-3m", "share_of_atoms": 0.333, "formation_energy_eV_per_atom": -1.604, "structure_is_from": "the Materials Project"}], "energy_above_that_mixture_meV_per_atom": 3}, "notes_on_the_results": {"notes": ["Through its 6 Se, each Tl shares edges with 6 Tl, 2 Dy and 4 Bi, and corners with 2 Dy and 4 Bi. Through its 6 Se, Dy shares edges with 6 Tl and 6 Bi, and corners with 6 Tl. Through its 6 Se, Bi shares edges with 6 Tl, 3 Dy and 3 Bi, and corners with 6 Tl.", "The formation energy is relative to hcp Tl, hcp Dy (with weak ferromagnetic 5d moments in r²SCAN+rVV10; another order or stacking of that metal may lie slightly lower), rhombohedral Bi and trigonal Se.", "Formation energies here have false steps from one lanthanide to the next. The energy above the hull mostly cancels these steps. These calculations overstate the lanthanides' contraction. In our r²SCAN tests against measured cells, insulators' volumes were typically 2% too large with Pr or Nd and 1 to 2% too small with Dy to Tm, against 0.5% too large with Y, La or Lu.", "No moments survive from a start with parallel spins.", "The band gap is indirect, from the zone-boundary point k = (0, 0, 0.5) to the zone-boundary point k = (0, 1, 0). The least direct gap lies at the zone-boundary point k = (0, 1, 0). Here k is in the reciprocal axes of the conventional cell.", "The earlier builds can't add it with PAW files that hold 4f electrons in the core. The two runs' gaps are 0.54 eV with the coupling and 0.96 eV without it."], "on_the_method": {"known_error": "On compounds with a large volume per atom in our tests, it missed measured formation enthalpies by 0.06 eV per atom and volumes by 1.7% on average. Its competing phases and elements may have used any of our builds. Put on one zero, their energies agreed within 0.13 meV per atom in nine of ten, but about one magnetic run in fifty ended in another state."}}, "run_times": {"relaxation_and_ground_state": ["The learned potential PET-OMat, first guess at the structure, which DFT may not use (12 atoms): 6 s on 4 vCPUs (AMD EPYC).", "Our DFT code, r²SCAN+rVV10 single point (12 atoms, 30 k-points, spin-polarised): 64 s on 4 vCPUs (Intel Xeon).", "Our DFT code, r²SCAN+rVV10 relaxation, 2 runs (12 atoms): 13 s (30 k-points, 6 steps) and 18 s (5×5×5 k-mesh, 4 steps) on 16 vCPUs (Intel Xeon).", "Our DFT code, r²SCAN+rVV10 single point with band energies, 2 runs (12 atoms, 30 k-points): 15 s (bands at 43 k-points) and 26 s (bands at 70 k-points) on 16 vCPUs (Intel Xeon).", "Our DFT code, r²SCAN+rVV10 single point with band energies (12 atoms, 3×3×3 k-mesh, bands at 10 k-points): 18 s on 4 vCPUs (Intel Xeon).", "Our DFT code, r²SCAN+rVV10+SOC single point with band energies (12 atoms, 3×3×3 k-mesh, bands at 10 k-points, with a search for the band edges over many further k-points): 2.1 min on 4 vCPUs (Intel Xeon).", "Together these used 34 vCPU-minutes."]}}